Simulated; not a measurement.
{"formula": "CaNiO3", "space_group": "P6_3mc", "property": "quasiparticle band gap", "method": {"name": "G₀W₀ from r²SCAN with the DFT code's correction for the incomplete basis, without phonons or spin–orbit coupling", "program": "The DFT code, with the basis correction from", "known_error": "In our tests on 9 compounds of Fe, Co or Ni, G₀W₀ from r²SCAN with the basis correction and the self-energy's diagonal alone missed 9 measured band gaps by 0.3 eV on average (by 35% in the median) and by 0.4 at worst, and was too wide in 8 and too narrow in 1. Spin–orbit coupling was included in 7 of those tests."}, "notes": ["If the gap lies between d levels of Ni, it is among the least sure in GW, and can change by over 0.5 eV with the functional that GW starts from.", "Excitons absorb light below this gap: by some tens of meV in a covalent semiconductor, by up to several tenths of an eV in an oxide, and by 1 to 4 eV where molecular ions or separate groups, such as NO₂⁻ or VO₄³⁻, hold them.", "Coordinates of k are in the reciprocal axes of the conventional cell."], "caution": "The crystal's structure or ground state is in some doubt; see the notes after the results.", "structure": {"cell": {"a": 5.205, "c": 4.783}, "sites": [["Ca", "2b", "1/3", "2/3", 0], ["Ni", "2a", 0, 0, 0.1343], ["O", "6c", 0.1569, 0.8431, 0.3804]], "relaxed_in": "r²SCAN+U (U = 2.4 eV on Ni)", "starting_structure": "a calculated one from the Materials Project"}, "values": {"band_gap_eV": 2.68, "gap_type": "indirect", "valence_top_at": "Γ", "conduction_bottom_at": "near k = (0.5, 0, 0.41)", "least_direct_gap_eV": 3.0, "least_direct_gap_at": "Γ", "numerical_error_eV": 0.25, "quasiparticle_weight_at_valence_top": 0.69, "quasiparticle_weight_at_conduction_bottom": 0.69, "gap_between_the_same_states_in_r²SCAN_eV": 1.68, "gap_between_the_same_states_with_bare_exchange_eV": 12.1}, "ground_state": {"method": "r²SCAN+U", "program": "dft", "energy_above_hull_meV_per_atom": 66, "band_gap_eV": 1.67, "magnetic_order": "none"}, "notes_on_the_results": {"notes": ["G₀W₀ starts from r²SCAN without the U, whose gap on this structure is 1.68 eV.", "On 96 k-points, with the screening and the empty bands cut off at 100 eV, G₀W₀'s gap is an unconverged 2.98 eV between the final edge states. Extrapolating the mesh, from 48 and 96 points, changes that by 0.00 eV. The DFT code's own correction for the incomplete basis, taken from two further runs on that finer mesh, one without it and one with it and with the program's own choice of bands and screening cutoff, changes it by −0.29 eV. The numerical error is about ±0.25 eV, mostly from the basis. The basis's share of that error isn't measured for this crystal, but is taken as 40% of the correction, and at least 0.25 eV.", "The compact d levels of Ni converge very slowly with the basis in GW, so where they form a band edge, the gap rests on the DFT code's correction for that basis, and may be off by a few tenths of an eV.", "As is usual, this G₀W₀ takes only the self-energy's diagonal, and linearises the quasiparticle equation. The weights Z are from the runs without the basis correction.", "The DFT code gives the quasiparticle levels and their correction for the basis, and our own scripts extrapolate them in k-points and interpolate them onto a denser mesh of k-points.", "The remaining notes are on the crystal's structure and ground state.", "The crystal's relaxation moved far from the starting structure.", "Another structure of this formula, one from our own calculations in space group P6_322, lies 55 meV per atom below the crystal."]}, "run_times": {"this_property": ["G₀W₀@r²SCAN quasiparticle energies with their ground state, 2 runs (10 atoms, 301 bands, 100 eV screening cutoff): 31 s (48 k-points) and 53 s (96 k-points) on 4 vCPUs (AMD EPYC).", "r²SCAN+U single point with band energies (10 atoms, 392 k-points, bands at 18 k-points): 14 s on 4 vCPUs (AMD EPYC).", "G₀W₀@r²SCAN quasiparticle energies without the basis correction, with their ground state (10 atoms, 96 k-points, 301 bands, 100 eV screening cutoff): 40 s on 4 vCPUs (Intel Xeon).", "G₀W₀@r²SCAN quasiparticle energies with the basis correction, with their ground state (10 atoms, 96 k-points, 215 bands, 100 eV screening cutoff): 49 s on 4 vCPUs (Intel Xeon).", "Together these used 12 vCPU-minutes."]}}